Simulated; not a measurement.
{"formula": "SrGaOsO6", "space_group": "P312", "property": "band gap", "method": {"name": "HSE06, without phonons or spin–orbit coupling", "program": "dft", "known_error": "In our one test on a magnet of a 4d or 5d metal HSE06's gap was about 2 eV wider than the measured one, and in 44 magnetic insulators of 3d metals it missed by 0.7 eV on average."}, "notes": ["Whether the gap is direct is judged in the zone of the magnetic cell, which is twice as large as the crystal's primitive cell and folds its bands.", "HSE06 with spin–orbit coupling isn't set up here for magnets.", "Spin–orbit coupling, which is left out, may change this gap.", "An atomic sphere holds only a third to three quarters of a 4d or 5d ion's spin.", "The remaining notes are on the crystal's structure and ground state.", "The ground state's two gaps alone don't show whether spin–orbit coupling has inverted the bands.", "The magnetic orders were compared without spin–orbit coupling, which is strong on Os, and can change which is lowest.", "r²SCAN can choose the wrong magnetic order, or give one to a crystal that really has none."], "caution": "Some of these results are doubtful; see the notes after them.", "structure": {"cell": {"a": 5.162, "c": 5.289}, "sites": [["Sr", "1a", 0, 0, 0], ["Ga", "1d", "1/3", "2/3", 0.5], ["Os", "1f", "2/3", "1/3", 0.5], ["O", "6l", 0.3956, 0.0123, 0.7029]], "relaxed_in": "r²SCAN", "starting_structure": "a calculated one from the Alexandria database"}, "values": {"band_gap_eV": 1.35, "gap_type": "indirect", "least_direct_gap_eV": 1.47, "band_gap_with_spin_orbit_eV": null, "sizes_of_the_largest_moments_within_atomic_spheres_μB": {"Os": 0.42}}, "ground_state": {"method": "r²SCAN", "program": "dft", "energy_above_hull_meV_per_atom": 36, "band_gap_eV": 0.22, "band_gap_with_spin_orbit_eV": 0.14, "magnetic_order": "antiferromagnetic"}, "notes_on_the_results": {"notes": ["HSE06 can hold up moments and open a false gap in a compound of a 4d or 5d metal that is really a metal, as many ruthenates and molybdates are."]}, "run_times": {"this_property": ["HSE06 single point with band energies, 3 runs (18 atoms, 36 k-points, spin-polarised): from 86 s (bands at 5 k-points) to 1.9 min (bands at 8 k-points) on 16 vCPUs (Intel Xeon), summing to 5.2 min."]}}